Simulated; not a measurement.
{"property": "binding energies and charge levels of a defect pair", "host": "zinc-blende GaAs", "formula": "GaAs", "space_group": "F-43m", "defect": "Be on a site of Ga next to Cu on a site of Ga", "symbol": "Be_Ga–Cu_Ga", "method": "The defects' values and the gaps are calculated by DFT, and not measured. The main ones are the hybrid HSE06's, with r²SCAN's beside them where those were obtained. The program is the DFT code (and for some runs version 0.2.0), a plane-wave PAW code, at 420 eV, with one mean-value k-point in each supercell. In every functional the cell is held at r²SCAN's lattice, and the host's sites and the distances between them are r²SCAN's. At each charge r²SCAN relaxed many starts in the small cell (sites, bonds made or broken, spins and random moves), and the best of those in the main cell. HSE06 then relaxed the best few at the charges that might be stable, with further starts where a carrier might settle on one atom. In the main cell the lowest states' energies add r²SCAN's change from that k-point to a 2×2×2 mesh. Charged cells have Kumagai and Oba's correction (Phys. Rev. B 89, 195205), by our own code, with the static permittivity. Band edges are the perfect crystal's in the same functional, a hybrid's from a coarse mesh plus r²SCAN's change to a fine one, and they aren't shifted to the measured gap. As a check of the size, r²SCAN's lowest structures were relaxed again in the large cell. There is no spin–orbit coupling, dispersion term or vibrational energy. Each run's spin is collinear and fixed. Open shells with no net spin were tried only on dangling bonds in a covalent crystal, or where some moments had turned over by themselves. Holes on separate anions were mostly tried only with parallel spins, so their net spin is undecided.", "known_error": "Against 60 measured levels of pairs, most of them in Si and none a deep one in an oxide, this method's HSE06 missed by 0.09 eV on average and by at most 0.42, so close levels or spins may be in the wrong order, and 14 of the 60 came out metastable or at or beyond a band's edge. Against 18 measured binding energies HSE06 missed by 0.21 eV on average and by at most 0.74, nearly always binding too strongly. Other functionals' values weren't checked against measurements. Levels in wide-gap oxides and nitrides are probably less sure, since they move with the share of exact exchange. The large cell moved about 95% of r²SCAN's levels and bindings by 0.09 eV or less, though it tends to move a layered host's further. Searching 61 defects again, with three times the random moves, found a lower state in HSE06 for 5 of them, by 0.2 to 0.5 eV, and at 7 of 183 stable charges.", "definitions": "The two parts are nearest neighbours of their kinds of site, and an interstitial lies beside its partner or on an atom beside it. A binding energy is the separate parts' energy less the pair's, so it's positive where they attract. At a fixed charge the parts share it in the cheapest way that their counted states allow, which may leave a hole (h⁺) or an electron (e⁻) to the crystal. At a given Fermi level each has its own stable charge, and electrons come and go at that level. A neutral defect is the lowest of its neutral state and its charged ones with their carriers given to the crystal, at the band's edge or self-trapped. Each charge has the lowest sites, shape and spin that were found for it, so a level may join states on unlike sites. Levels are thermodynamic. Stable charges, structures and unlabelled values are HSE06's. A level at or just beyond an edge is of a localised state, and may lie inside the real gap, above all where HSE06's is too narrow. Another functional's values are for the same charges, from its own valence band, and may lie outside its own gap. They're left out where no such state was obtained in it, or its lowest isn't counted. A state isn't counted if a carrier has over 30% of its weight spread on the far half of the atoms, so shallow, hydrogen-like levels are missing, and such a donor or acceptor shows as charged across the gap. Nor is one in which the host breaks down at an extreme charge, by joining its anions with more holes than the parts bring or by further atoms leaving their sites, though most that have a milder charge's shape do count, as do most pairs with v_O at +2. Such states weren't searched in full. A state's energy is its cell's less the perfect cell's, with its electrons exchanged at the valence band's top and no reservoir for its atoms. Its nearest atoms are in Å from its middle. An atom's moment is the spin in its share of the cell, which can be a neighbour's dangling bond's. A small v is a vacancy.", "notes_with_values_in_HSE06_unless_they_name_another_method": [], "band_gap_eV": {"HSE06": 1.35, "r2SCAN": 0.96}, "binding_energies": {"at_fixed_charge": [{"reaction": "Be_Ga(-1) + Cu_Ga(0) + h⁺ → Be_Ga–Cu_Ga(0)", "binding_eV": {"HSE06": 0.04}}, {"reaction": "Be_Ga(-1) + Cu_Ga(0) → Be_Ga–Cu_Ga(-1)", "binding_eV": {"HSE06": -0.07, "r2SCAN": -0.12, "r2SCAN_in_the_large_cell": -0.12}}, {"reaction": "Be_Ga(-1) + Cu_Ga(-1) → Be_Ga–Cu_Ga(-2)", "binding_eV": {"HSE06": -0.26, "r2SCAN": -0.29, "r2SCAN_in_the_large_cell": -0.3}}, {"reaction": "Be_Ga(-1) + Cu_Ga(-2) → Be_Ga–Cu_Ga(-3)", "binding_eV": {"HSE06": -0.58, "r2SCAN": -0.57, "r2SCAN_in_the_large_cell": -0.57}}], "by_fermi_level_in_HSE06": [{"fermi_level": "the valence band's top", "reaction": "Be_Ga(-1) + Cu_Ga(0) → Be_Ga–Cu_Ga(0) + e⁻", "binding_eV": {"HSE06": 0.04}}, {"fermi_level": "mid-gap", "reaction": "Be_Ga(-1) + Cu_Ga(-2) → Be_Ga–Cu_Ga(-2) + e⁻", "binding_eV": {"HSE06": -0.44}}, {"fermi_level": "the conduction band's bottom", "reaction": "Be_Ga(-1) + Cu_Ga(-2) → Be_Ga–Cu_Ga(-3)", "binding_eV": {"HSE06": -0.58}}], "between_neutral_defects_in_HSE06": {"binding_eV": {"HSE06": 0.04}, "with_their_carriers_in_the_crystal": ["Be_Ga(-1)"]}, "further_apart_in_r2SCAN": {"charge": -3, "about": "Some pairings beyond nearest neighbours, on the nearest pair's kinds of site, each relaxed once at its spin, with no search. A negative energy means that it's bound more strongly.", "pairings": [{"sites_apart_Å": 5.67, "energy_above_the_nearest_pair_eV": {"r2SCAN": -0.18}}]}}, "stable_charges_in_HSE06": [0, -1, -2, -3], "charge_transition_levels": [{"transition": "(0/-1)", "above_valence_band_eV": {"HSE06": 0.11, "r2SCAN": 0.12}, "below_conduction_band_in_HSE06_eV": 1.24}, {"transition": "(-1/-2)", "above_valence_band_eV": {"HSE06": 0.37, "r2SCAN": 0.34, "r2SCAN_in_the_large_cell": 0.32}, "below_conduction_band_in_HSE06_eV": 0.98}, {"transition": "(-2/-3)", "above_valence_band_eV": {"HSE06": 0.81, "r2SCAN": 0.69, "r2SCAN_in_the_large_cell": 0.69}, "below_conduction_band_in_HSE06_eV": 0.54}], "parts_alone": {"Be_Ga": {"stable_charges_in_HSE06": [-1], "charge_transition_levels": []}, "Cu_Ga": {"stable_charges_in_HSE06": [0, -1, -2], "charge_transition_levels": [{"transition": "(0/-1)", "above_valence_band_eV": {"HSE06": 0.18, "r2SCAN": 0.16, "r2SCAN_in_the_large_cell": 0.14}, "below_conduction_band_in_HSE06_eV": 1.17}, {"transition": "(-1/-2)", "above_valence_band_eV": {"HSE06": 0.49, "r2SCAN": 0.42, "r2SCAN_in_the_large_cell": 0.42}, "below_conduction_band_in_HSE06_eV": 0.86}]}}, "states": [{"method": "HSE06, with r²SCAN's change to the finer mesh in its energy", "charge": 0, "stable_for_fermi_levels_eV": [0.0, 0.11], "net_spin_μB": 1, "structure": "One Cu lies on a 4-fold site of Ga, with 4 As at 2.36 to 2.43 Å. One Be lies on a 4-fold site of Ga, with 4 As at 2.25 to 2.30 Å. Those two atoms are 4.00 Å apart. Its largest moments, in μB, are 0.17 on Cu, 0.17 on As and 0.13 on As.", "energy_eV": {"HSE06": 853.245}, "of_which_Kumagai_Oba_correction_eV": 0, "nearest_atoms": ["Cu -0.05 1.41 -1.41", "Be 0.05 -1.41 1.41", "As -1.20 -0.09 0.10", "As 1.35 -2.74 0.09", "As 1.35 -0.09 2.74", "As -1.31 -2.72 2.72", "As -1.34 2.81 -2.81", "As 1.37 0.02 -2.76", "As 1.37 2.76 -0.01"]}, {"method": "HSE06, with r²SCAN's change to the finer mesh in its energy", "charge": -1, "stable_for_fermi_levels_eV": [0.11, 0.37], "net_spin_μB": 2, "structure": "One Cu lies on a 4-fold site of Ga, with 4 As at 2.37 to 2.42 Å. One Be lies on a 4-fold site of Ga, with 4 As at 2.26 to 2.29 Å. Those two atoms are 4.00 Å apart. Its largest moments, in μB, are 0.33 on Cu, 0.27 on As, 0.22 on As and 0.22 on As.", "energy_eV": {"HSE06": 853.353}, "of_which_Kumagai_Oba_correction_eV": 0.138, "nearest_atoms": ["Cu -0.05 1.41 -1.41", "Be 0.05 -1.41 1.41", "As -1.21 -0.09 0.09", "As 1.36 -2.73 0.08", "As 1.36 -0.08 2.73", "As -1.29 -2.72 2.72", "As -1.35 2.81 -2.81", "As 1.41 2.76 -0.04", "As 1.41 0.03 -2.76"]}, {"method": "HSE06, with r²SCAN's change to the finer mesh in its energy", "charge": -2, "stable_for_fermi_levels_eV": [0.37, 0.81], "net_spin_μB": 1, "structure": "One Be lies on a 4-fold site of Ga, with 4 As at 2.26 to 2.29 Å. One Cu lies on a 4-fold site of Ga, with 4 As at 2.38 to 2.43 Å. Those two atoms are 3.97 Å apart. Its largest moments, in μB, are 0.26 on As, 0.24 on Cu and 0.10 on As.", "energy_eV": {"HSE06": 853.72}, "of_which_Kumagai_Oba_correction_eV": 0.423, "nearest_atoms": ["Be 1.41 0.02 -1.40", "Cu -1.41 -0.02 1.40", "As 0.09 -1.25 -0.06", "As 2.74 1.33 -0.09", "As 0.09 1.33 -2.73", "As 2.72 -1.32 -2.73", "As 0.01 1.33 2.75", "As -2.78 1.35 0.01", "As -2.79 -1.39 2.78"]}, {"method": "HSE06, with r²SCAN's change to the finer mesh in its energy", "charge": -3, "stable_for_fermi_levels_eV": [0.81, 1.35], "net_spin_μB": 0, "structure": "One Be lies on a 4-fold site of Ga, with 4 As at 2.24 to 2.30 Å. One Cu lies on a 4-fold site of Ga, with 4 As at 2.37 to 2.38 Å. Those two atoms are 3.93 Å apart.", "energy_eV": {"HSE06": 854.532}, "of_which_Kumagai_Oba_correction_eV": 0.881, "nearest_atoms": ["Be -1.39 -1.39 0.00", "Cu 1.39 1.39 0.00", "As -0.06 -0.05 1.21", "As -2.73 -2.72 1.28", "As -0.07 -2.69 -1.36", "As -2.70 -0.07 -1.36", "As 0.07 2.79 -1.40", "As 2.78 2.80 1.31", "As 2.79 0.08 -1.41"]}], "search": {"charges_tried": [-5, -4, -3, -2, -1, 0, 1, 2, 3], "r2SCAN_relaxations_in_the_small_cell": 309, "r2SCAN_relaxations_in_the_main_cell": 12, "HSE06_relaxations": 5}, "host_crystal": {"lattice": "relaxed in r²SCAN", "primitive_cell_Å": ["2.8335 -2.8335 0.0000", "-2.8335 0.0000 -2.8333", "2.8335 2.8335 0.0000"], "atoms_Å": ["Ga 0.0000 0.0000 0.0000", "As 1.4167 -1.4167 -1.4167"], "static_permittivity_in_r2SCAN_xx_yy_zz": [13.6, 13.6, 13.6], "supercells": {"small": {"atoms": 64, "nearest_image_Å": 11.3}, "main": {"atoms": 216, "nearest_image_Å": 17.0, "matrix": [[3, 6, 3], [3, 0, 3], [3, 0, -3]], "k_point": [0.23, -0.23, -0.25]}, "large": {"atoms": 440, "nearest_image_Å": 23.7}}}, "run_times": ["search of many r²SCAN relaxations, four at a time, in the small cell, 13 runs (64 atoms): 639 to 2,848 s each on 16 vCPUs (AMD EPYC, Intel Xeon).", "r²SCAN relaxation, in the main cell: 72 s on 32 vCPUs (AMD EPYC).", "r²SCAN relaxation, in the main cell, 13 runs: 7 to 13 s each on one H100.", "HSE06 band edges, in the primitive cell (2 atoms): 15 s on 32 vCPUs (AMD EPYC).", "r²SCAN band edges, in the primitive cell, 2 runs (2 atoms): 6 to 25 s each on 32 vCPUs (AMD EPYC).", "HSE06 relaxation, in the main cell, 6 runs: 16 to 60 s each on one H100.", "r²SCAN single point, in the main cell on 2×2×2 k-points: 273 s on 32 vCPUs (AMD EPYC).", "r²SCAN single point, in the main cell on 2×2×2 k-points, 12 runs: 11 to 22 s each on one H100.", "r²SCAN single point, in the main cell, 5 runs: 5 to 9 s each on one H100.", "r²SCAN relaxation, in the large cell, 6 runs: 14 to 71 s each on one H100."]}